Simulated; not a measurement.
{"formula": "Pd2MnIn", "space_group": "P4/mmm", "property": "magnetic ground state among collinear orders", "method": {"name": "r²SCAN", "program": "dft", "known_error": "On metals of V to Ni other than oxides and halides in our tests, it told rightly whether a magnet has a net moment or is an antiferromagnet in 82 of 96, made strong magnets' net moments 14% too large on average, and gave moments to 13 of 22 that have no magnetic order. Its competing phases and elements may have used any of our builds. Put on one zero, their energies agreed within 0.13 meV per atom in nine of ten, but about one magnetic run in fifty ended in another state."}, "notes": ["The moments are spins alone, and a site's is that within a sphere whose radius is about 0.4 of its atom's shortest bond.", "Plain r²SCAN's moments in the antiferromagnetic metals that we tested were about right where the measured ones are large, but 1 to 2 μB too high where those are about 2 μB or less. Plain r²SCAN also gives moments, small or large, to many metals that have no magnetic order."], "caution": "Some of these results are doubtful; see the notes after them.", "values": {"magnetic_order": "antiferromagnetic", "kind_of_order_is_decided_in_this_method": true, "net_moment_μB_per_formula_unit": 0.0, "site_moments_μB": {"Mn": [4.27, -4.27]}, "list_of_orders": [{"order": "the ground state's order (spins opposed in all of the Mn–Mn pairs at 3.17 Å and none at 4.53 Å)", "energy_meV_per_magnetic_atom": -71}, {"order": "spins opposed in none of the Mn–Mn pairs at 3.17 Å and all at 4.53 Å", "energy_meV_per_magnetic_atom": -44}, {"order": "spins opposed in half of the Mn–Mn pairs at 3.17 Å and none at 4.53 Å", "energy_meV_per_magnetic_atom": -25}, {"order": "spins opposed in none of the Mn–Mn pairs at 3.17 Å and half at 4.53 Å", "energy_meV_per_magnetic_atom": -14.2}, {"order": "parallel spins", "energy_meV_per_magnetic_atom": 0}]}, "structure": {"cell": {"a": 4.531, "c": 3.172}, "sites": [["Pd", "2e", 0, 0.5, 0.5], ["Mn", "1a", 0, 0, 0], ["In", "1c", 0.5, 0.5, 0]], "relaxed_in": "r²SCAN", "starting_structure": "a calculated one from the Open Quantum Materials Database"}, "ground_state": {"method": "r²SCAN", "program": "dft", "energy_above_hull_meV_per_atom": 25}, "notes_on_the_results": {"notes": ["By their coarse meshes of k-points, the list's energies can be several meV off.", "The crystal lies 25 meV per atom above another structure of this formula, one from the Materials Project in space group Fm-3m.", "Spins are opposed in all of the Mn–Mn pairs at 3.17 Å and in none at 4.53 Å. The spins form alternating (001) layers, 3.2 Å apart.", "This is the lowest state found from 15 collinear starts. The list's distances and energies, per Mn, are from rougher runs with fewer k-points, on one structure close to the final one. With the two compared states relaxed and with the full k-points, this state lies 52 meV per Mn below parallel spins. The list leaves out further states, from +16.2 up."]}}